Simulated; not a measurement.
{"formula": "Ce2PH2Cl", "space_group": "P-3m1", "property": "relaxed structure and formation energy", "method": {"name": "r²SCAN", "program": "dft", "known_error": "On compounds other than oxides and halides in our tests, it missed measured formation enthalpies by 0.06 eV per atom and volumes by 1.6% on average. Its competing phases and elements may have used any of our builds. Put on one zero, their energies agreed within 0.13 meV per atom in nine of ten, but about one magnetic run in fifty ended in another state."}, "notes": ["A learned potential took the relaxation's first steps, and DFT finished it. No distortion of lower symmetry was looked for, except any that an order of spins or orbitals brings, so the crystal may be unstable against one.", "The hull is built from a list of measured and predicted phases of these elements, in the same method. Most of those were relaxed by a learned potential and then loosely by DFT, which in a few left the potential's cell as it was.", "The formation energy leaves out zero-point energy, which matters with so much hydrogen.", "The formation energy is relative to fcc Ce, black P (measured enthalpies usually start from red P or else from white P, which lies higher), H₂ molecules and Cl₂ molecules.", "Our list of phases has no other structure of this formula, so none was compared.", "r²SCAN leaves the 4f electron of trivalent Ce at the Fermi level, which can make an insulator a metal. A partly filled 4f shell has several states in r²SCAN, and a calculation can end in one that is up to 0.1 eV per atom above the lowest.", "Beside the open 4f shell of trivalent Ce, Eu or Yb, the gap in r²SCAN usually opens at the 4f levels, and was 4 to 8 times too narrow in our tests on five oxides.", "r²SCAN can choose the wrong magnetic order, or give one to a crystal that really has none.", "The moment on Ce is the spin alone, without the orbital moment, which opposes the spin and is usually larger."], "caution": "Some of these results are doubtful; see the notes after them.", "values": {"formation_energy_eV_per_atom": -1.483, "energy_above_hull_meV_per_atom": 11, "cohesive_energy_eV_per_atom": 4.37, "band_gap_eV": 0.65, "gap_is_direct": false, "least_direct_gap_eV": 0.73, "density_g_per_cm3": 5.23, "volume_Å3_per_atom": 18.44, "magnetic_order": "antiferromagnetic", "kind_of_order_is_decided_in_this_method": false, "net_moment_μB_per_formula_unit": 0.0, "dimensions_of_bonding": 3, "is_polar": false, "nearest_neighbours_Å": {"Ce–H": 2.34, "Ce–P": 2.94, "H–Cl": 2.99}, "neighbours": {"Ce": "3 H at 2.34 Å, 3 P at 2.94 Å and 3 Cl at 3.16 Å", "P": "6 Ce at 2.94 Å", "H": "3 Ce at 2.34 Å", "Cl": "6 H at 2.99 Å and 6 Ce at 3.16 Å"}, "lowest_mixture_of_other_formulas": [{"formula": "CeH2Cl", "space_group": "P-3m1", "share_of_atoms": 0.667, "formation_energy_eV_per_atom": -1.359, "structure_is_by_analogy": true}, {"formula": "CeP", "space_group": "Fm-3m", "share_of_atoms": 0.333, "formation_energy_eV_per_atom": -1.767, "structure_is_from": "the Materials Project"}], "energy_above_that_mixture_meV_per_atom": 11}, "structure": {"cell": {"a": 4.032, "c": 7.858}, "sites": [["Ce", "2d", "1/3", "2/3", 0.2284], ["P", "1a", 0, 0, 0], ["H", "2d", "1/3", "2/3", 0.7391], ["Cl", "1b", 0, 0, 0.5]], "relaxed_in": "r²SCAN", "before_relaxation": {"source": "a calculated one from the Alexandria database", "space_group": "P-3m1", "cell": {"a": 3.956, "c": 7.759}, "sites": [["Ce", "2d", "1/3", "2/3", 0.2259], ["P", "1a", 0, 0, 0], ["H", "2d", "1/3", "2/3", 0.7449], ["Cl", "1b", 0, 0, 0.5]]}}, "notes_on_the_results": {"notes": ["The lowest orders that were compared lie within 1 meV per magnetic atom of each other, so in this method the crystal would order only below about 10 K, if at all, unless other pairs of spins couple more strongly.", "Through its 3 P, 3 H and 3 Cl, Ce shares faces with 6 Ce, edges with 6 Ce, and corners with 6 Ce.", "The magnetic order is undecided, since the lowest states are too close to rank with confidence.", "The gap depends on the order: in r²SCAN and on the same k-points, another state, with a net moment of 2.0 μB per formula unit, has a gap that is 0.10 eV narrower.", "The band gap is indirect, from L to Γ. The least direct gap lies at Γ.", "The search for the ground state has two passes, and its times and messages cover both. That descent is used where it ends clearly lower. The competing phases had no such descent, so a magnetic one may have a lower state too, which would raise the crystal against it.", "The filling of the orbitals can lower the symmetry, and so split sites and k-points that would be equivalent. The space group, polarity and names of k-points here are those of the structure with any slight distortion averaged out."]}, "run_times": {"relaxation_and_ground_state": ["The learned potential PET-MAD, first guess at the structure, which DFT may not use (6 atoms): 10 s on 4 vCPUs (AMD EPYC).", "r²SCAN single point, 21 runs (spin-polarised): from 17 s to 4.4 min (both of those: 12 atoms, 72 k-points, light settings) on 4 vCPUs (Intel Xeon), summing to 31 min.", "r²SCAN single point, 10 runs (12 atoms, spin-polarised): from 72 s (168 k-points) to 4.9 min (250 k-points, light settings) on 16 vCPUs (Intel Xeon), summing to 34 min.", "r²SCAN relaxation, 7 runs (spin-polarised): from 87 s (12 atoms, 90 k-points, 4 steps) to 6.0 min (12 atoms, 168 k-points, 6 steps) on 16 vCPUs, summing to 21 min.", "r²SCAN relaxation, 2 runs (6 atoms, spin-polarised): 1.7 min (196 k-points, 6 steps) and 2.5 min (243 k-points, 9 steps) on 4 vCPUs (Intel Xeon).", "r²SCAN single point (6 atoms, 375 k-points, light settings): 12 s on 4 vCPUs (Intel Xeon).", "r²SCAN relaxation, with its SCF unconverged, 2 runs (12 atoms, spin-polarised): 43 s (90 k-points) and 89 s (168 k-points) on 16 vCPUs (Intel Xeon).", "r²SCAN search for the lowest filling of the orbitals, 13 runs (spin-polarised): from 23 s (12 atoms, 72 k-points, light settings) to 3.1 min (6 atoms, 405 k-points) on 4 vCPUs (Intel Xeon), summing to 15 min.", "r²SCAN relaxation, 2 runs (6 atoms, spin-polarised): 44 s (196 k-points, 2 steps) and 94 s (243 k-points, 6 steps) on 4 vCPUs (Intel Xeon).", "r²SCAN single point (6 atoms, 144 k-points, light settings): 8 s on 4 vCPUs (Intel Xeon).", "r²SCAN single point with band energies, 2 runs (6 atoms, 405 k-points, spin-polarised): 1.9 min (bands at 23 k-points) and 3.8 min (bands at 140 k-points) on 4 vCPUs (Intel Xeon).", "r²SCAN search for the lowest filling of the orbitals with band energies, 2 runs (6 atoms, 405 k-points, spin-polarised): 1.7 min (bands at 23 k-points) and 3.8 min (bands at 140 k-points) on 4 vCPUs (Intel Xeon).", "Together these used 19 vCPU-hours."]}}